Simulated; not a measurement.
{"formula": "CaPd3As2", "space_group": "C2/m", "property": "plasma frequency and Fermi velocity", "method": {"name": "r²SCAN", "program": "The DFT code and BoltzTraP2 26.3.1", "known_error": "In our tests on 28 metals, its plasma frequencies missed the measured ones by 13% in the median and were mostly too high, most of all in the magnets Fe and FeSn, at 1.7 and 2.6 times the measured."}, "notes": ["BoltzTraP2 interpolated the bands from 1357 irreducible k-points. The sums over the Fermi surface are at 300 K, without spin–orbit coupling. The plasma frequency is Drude's, unscreened. All electrons are taken to have one mean free path λ, which isn't calculated. Correlations that make electrons heavier are left out."], "values": {"plasma_frequency_eV": 2.66, "rms_fermi_velocity_1e5_m_per_s": 3.5, "resistivity_times_mean_free_path_1e-16_ohm_m2": 26.1, "lowest_plasma_frequency_eV": 2.09, "highest_plasma_frequency_eV": 3.25, "resistivity_times_mean_free_path_along_best_axis_1e-16_ohm_m2": 18.9, "resistivity_times_mean_free_path_along_worst_axis_1e-16_ohm_m2": 38.6}, "structure": {"cell": {"a": 16.87, "b": 4.018, "c": 10.067, "beta": 108.2}, "sites": [["Ca", "2a", 0, 0, 0], ["Ca", "4i", 0.1512, 0, 0.6954], ["Pd", "2d", 0, 0.5, 0.5], ["Pd", "4i", 0.047, 0, 0.3224], ["Pd", "4i", 0.2244, 0, 0.3906], ["Pd", "4i", 0.3186, 0, 0.0371], ["Pd", "4i", 0.3741, 0, 0.8014], ["As", "4i", 0.2005, 0, 0.1337], ["As", "4i", 0.3651, 0, 0.5479], ["As", "4i", 0.4595, 0, 0.2204]], "relaxed_in": "r²SCAN", "starting_structure": "a calculated one from the Alexandria database"}, "ground_state": {"method": "r²SCAN", "program": "dft", "energy_above_hull_meV_per_atom": 0, "magnetic_order": "none"}, "notes_on_the_results": {"notes": ["The plasma frequency is 3.25 eV along b, 2.50 at 4° from the normal to the ab plane and 2.09 at 4° from a, with a root mean square of 2.66. On their own k-mesh, these sums have 0.40 states per eV and atom at the Fermi level.", "The resistivity times λ is 18.9 × 10⁻¹⁶ Ω m² along b, 27.7 at 5° from the normal to the ab plane and 38.6 at 5° from a, with a harmonic mean of 26.1."]}, "run_times": {"this_property": ["r²SCAN single point with band energies, 8 runs (18 atoms, 144 k-points): from 14 s (bands at 69 k-points) to 2.3 min (bands at 678 k-points) on 16 vCPUs, summing to 10 min.", "BoltzTraP2, band interpolation and Boltzmann transport, 4 runs (18 atoms, 8 bands): from 3 s (69 irreducible k-points) to 11 s (1,357 irreducible k-points) on 4 vCPUs (AMD EPYC), summing to 22 s.", "Together these used 2.8 vCPU-hours."]}}